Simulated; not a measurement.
{"formula": "Mg5Ag12Al2", "space_group": "C2/m", "property": "plasma frequency and Fermi velocity", "method": {"name": "r²SCAN", "program": "The DFT code and BoltzTraP2 26.3.1", "known_error": "In our tests on 28 metals, its plasma frequencies missed the measured ones by 13% in the median and were mostly too high, most of all in the magnets Fe and FeSn, at 1.7 and 2.6 times the measured."}, "notes": ["BoltzTraP2 interpolated the bands from 10271 irreducible k-points. The sums over the Fermi surface are at 300 K, without spin–orbit coupling. The plasma frequency is Drude's, unscreened. All electrons are taken to have one mean free path λ, which isn't calculated. Correlations that make electrons heavier are left out."], "structure": {"cell": {"a": 13.199, "b": 7.683, "c": 6.714, "beta": 90.37}, "sites": [["Mg", "2a", 0, 0, 0], ["Mg", "4i", 0.2396, 0, 0.0687], ["Mg", "4i", 0.3024, 0, 0.5145], ["Ag", "4i", 0.0937, 0, 0.3907], ["Ag", "4i", 0.4443, 0, 0.1877], ["Ag", "8j", 0.1222, 0.2995, 0.1583], ["Ag", "8j", 0.1557, 0.1863, 0.7415], ["Al", "4h", 0, 0.3005, 0.5]], "relaxed_in": "r²SCAN", "starting_structure": "a calculated one from the Alexandria database"}, "values": {"plasma_frequency_eV": 5.24, "rms_fermi_velocity_1e5_m_per_s": 8.3, "resistivity_times_mean_free_path_1e-16_ohm_m2": 15.7, "lowest_plasma_frequency_eV": 4.83, "highest_plasma_frequency_eV": 5.74, "resistivity_times_mean_free_path_along_best_axis_1e-16_ohm_m2": 13.4, "resistivity_times_mean_free_path_along_worst_axis_1e-16_ohm_m2": 17.9}, "ground_state": {"method": "r²SCAN", "program": "dft", "energy_above_hull_meV_per_atom": 52, "magnetic_order": "none"}, "notes_on_the_results": {"notes": ["The plasma frequency is 5.74 eV along c, 5.12 along b and 4.83 along a, with a root mean square of 5.24. On their own k-mesh, these sums have 0.27 states per eV and atom at the Fermi level.", "The resistivity times λ is 13.4 × 10⁻¹⁶ Ω m² along c, 16.6 along b and 17.9 along a, with a harmonic mean of 15.7."]}, "run_times": {"this_property": ["r²SCAN single point with band energies, 36 runs (19 atoms, 120 k-points): from 23 s (bands at 67 k-points) to 2.7 min (bands at 571 k-points) on 16 vCPUs, summing to 51 min.", "BoltzTraP2, band interpolation and Boltzmann transport, 4 runs (19 atoms, 8 bands): from 6 s (67 irreducible k-points) to 15 s (1,271 irreducible k-points) on 4 vCPUs (AMD EPYC), summing to 39 s.", "BoltzTraP2, band interpolation and Boltzmann transport, 2 runs (19 atoms, 8 bands): 31 s (3,669 irreducible k-points) and 4.6 min (10,271 irreducible k-points) on 32 vCPUs.", "Together these used 16 vCPU-hours."]}}